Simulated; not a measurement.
{"formula": "La2MoTe3O12", "space_group": "Pnma", "property": "elastic stiffness", "method": {"name": "r²SCAN, from the stresses under strains of about 1% with the atoms relaxed, at 0 K", "program": "dft", "known_error": "In our tests of r²SCAN on semiconductors and insulators without moments, the bulk modulus was typically 6% from the measured one (167 crystals), and the shear modulus 4%, mostly too high (57)."}, "notes": ["The constants are the independent ones, in Voigt's notation, with x along a and y in the plane of a and b.", "The first three moduli are a polycrystal's, as Hill's means of Reuss's and Voigt's bounds, and they give the sound speeds and the Debye temperature. The hydrostatic bulk modulus is a single crystal's, in the limit of zero pressure. The minimum conductivity is Cahill's estimate of what vibrations alone would carry in the same solid fully disordered, at high temperature, and isn't the crystal's.", "An elastically stable crystal can still have unstable vibrations.", "The values leave out spin–orbit coupling.", "The remaining notes are on the crystal's structure and ground state.", "In a wide-gap oxide of Ti, V, Nb, Ta, Mo or W, the gap in r²SCAN is typically 0 to 15% below the measured edge of absorption, by our tests."], "structure": {"cell": {"a": 7.378, "b": 11.71, "c": 13.64}, "sites": [["La", "8d", 0.0944, 0.084, 0.1303], ["Mo", "4c", 0.3566, 0.25, 0.5952], ["Te", "4c", 0.0345, 0.25, 0.3801], ["Te", "8d", 0.1563, 0.5446, 0.3785], ["O", "4c", 0.0126, 0.25, 0.2433], ["O", "4c", 0.1215, 0.25, 0.5834], ["O", "4c", 0.2886, 0.25, 0.0873], ["O", "4c", 0.4503, 0.25, 0.4737], ["O", "8d", 0.0246, 0.5684, 0.6003], ["O", "8d", 0.0719, 0.6274, 0.1609], ["O", "8d", 0.1764, -0.0024, 0.9725], ["O", "8d", 0.2271, 0.5406, 0.7813]], "relaxed_in": "r²SCAN", "starting_structure": "a measured one from the Crystallography Open Database"}, "values": {"bulk_modulus_GPa": 52.7, "shear_modulus_GPa": 23.7, "young_modulus_GPa": 61.9, "poisson_ratio": 0.3, "elastically_stable": true, "elastic_constants_GPa": {"C11": 81.0, "C12": 40.6, "C13": 38.2, "C22": 114, "C23": 31.0, "C33": 69.1, "C44": 19.7, "C55": 24.5, "C66": 25.8}, "density_g_per_cm3": 5.35, "hydrostatic_bulk_modulus_GPa": 51.6, "bulk_modulus_bounds_GPa": [51.6, 53.8], "shear_modulus_bounds_GPa": [23.1, 24.3], "universal_anisotropy_index": 0.3, "bulk_over_shear_modulus": 2.22, "young_moduli_along_x_y_z_GPa": [54.4, 91.3, 49.6], "linear_compressibilities_along_x_y_z_per_TPa": [5.85, 4.12, 9.39], "longitudinal_sound_speed_km_per_s": 3.97, "transverse_sound_speed_km_per_s": 2.11, "mean_sound_speed_km_per_s": 2.35, "debye_temperature_K": 276, "minimum_lattice_thermal_conductivity_W_per_m_K": 0.71}, "ground_state": {"method": "r²SCAN", "program": "dft", "energy_above_hull_meV_per_atom": 0, "magnetic_order": "none"}, "run_times": {"this_property": ["r²SCAN relaxation in a fixed cell for the elastic constants, 7 runs (72 atoms, 24 k-points): from 61 s (5 steps) to 5.0 min (8 steps) on 16 vCPUs (Intel Xeon), summing to 21 min."]}}